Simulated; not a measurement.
{"formula": "CaSc2Au4In", "space_group": "R-3m", "property": "plasma frequency and Fermi velocity", "method": {"name": "r²SCAN", "program": "The DFT code and BoltzTraP2 26.3.1", "known_error": "In our tests on 28 metals, its plasma frequencies missed the measured ones by 13% in the median and were mostly too high, most of all in the magnets Fe and FeSn, at 1.7 and 2.6 times the measured."}, "notes": ["BoltzTraP2 interpolated the bands from 396 irreducible k-points. The sums over the Fermi surface are at 300 K, without spin–orbit coupling. The plasma frequency is Drude's, unscreened. All electrons are taken to have one mean free path λ, which isn't calculated. Correlations that make electrons heavier are left out."], "structure": {"cell": {"a": 4.768, "c": 24.65}, "sites": [["Ca", "3a", 0, 0, 0], ["Sc", "6c", 0, 0, 0.2452], ["Au", "6c", 0, 0, 0.122], ["Au", "6c", 0, 0, 0.3829], ["In", "3b", 0, 0, 0.5]], "relaxed_in": "r²SCAN", "starting_structure": "a calculated one from the Alexandria database"}, "values": {"plasma_frequency_eV": 3.48, "rms_fermi_velocity_1e5_m_per_s": 5.2, "resistivity_times_mean_free_path_1e-16_ohm_m2": 23.1, "lowest_plasma_frequency_eV": 3.38, "highest_plasma_frequency_eV": 3.67, "resistivity_times_mean_free_path_along_best_axis_1e-16_ohm_m2": 21.1, "resistivity_times_mean_free_path_along_worst_axis_1e-16_ohm_m2": 24.2}, "ground_state": {"method": "r²SCAN", "program": "dft", "energy_above_hull_meV_per_atom": 106, "magnetic_order": "none"}, "notes_on_the_results": {"notes": ["The plasma frequency is 3.38 eV in the ab plane and 3.67 along c, with a root mean square of 3.48. On their own k-mesh, these sums have 0.35 states per eV and atom at the Fermi level.", "The resistivity times λ is 24.2 × 10⁻¹⁶ Ω m² in the ab plane and 21.1 along c, with a harmonic mean of 23.1."]}, "run_times": {"this_property": ["r²SCAN single point with band energies, 2 runs (8 atoms, 256 k-points): 14 s (bands at 58 k-points) and 22 s (bands at 144 k-points) on 4 vCPUs (AMD EPYC).", "r²SCAN single point with band energies, 3 runs (8 atoms, 256 k-points): from 10 s (bands at 396 k-points) to 15 s (bands at 320 k-points) on 16 vCPUs (AMD EPYC), summing to 37 s.", "BoltzTraP2, band interpolation and Boltzmann transport, 3 runs (8 atoms, 6 bands): from 6 s (58 irreducible k-points) to 8 s (396 irreducible k-points) on 4 vCPUs (AMD EPYC), summing to 21 s.", "Together these used 14 vCPU-minutes."]}}